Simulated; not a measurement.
{"formula": "Ba2RhZrO6", "space_group": "Fm-3m", "property": "orbital make-up of the electronic states", "method": {"name": "r²SCAN, with Löwdin's projections of the states", "program": "our DFT code", "known_error": "In our tests on 61 crystals, our DFT code and VASP agreed within 0.05 eV on a centre and 1 point on a share nine times in ten, but another choice of orbitals often changes a share by 10 to 60% of itself, and typically moves a centre by 0.1 eV, or by 0.3 for an early metal's d and 0.7 for a metal's p."}, "notes": ["Our DFT code projects the states on free atoms' orbitals, made orthogonal by Löwdin's method, and our own script averages over energy, so counts and shares are approximate.", "A shell's centre is the mean energy of the middle 80% of its filled states, over all its element's atoms, and its marks are the means around their 10% and 90% points. Its count includes its share of the bonds, so a formally empty shell has one too.", "What a shell has below the lowest energy that is counted, as in the 2s bands of N, O and F, is left out, so its count can be short.", "Energies are from the Fermi level, and states are counted down to −12 eV, or −17 for Ba 5p. A shell may have gaps between its marks, so its centre is a mean and needn't be a level. Weight in a distant band can pull a mark far out, and the centre too.", "Densities of states are of both spins, and are converged to about 5%, except beside narrow peaks and in dips. Those at the Fermi level are averaged over about 0.1 eV, so beside a steep edge they take in its tail.", "The rest of the states lies in shells that aren't named, such as most elements' outer s, or in no orbital, as between the atoms. Most metals' empty p shells aren't projected on, so their neighbours' counts and shares take in part of that weight.", "The empty d shell of Ba is projected on for the shares, and not for the counts.", "The d shell of Ba is wide enough to take in part of the neighbours' states, so its weight at the Fermi level can be too high.", "These states are calculated without spin–orbit coupling, which would split Ba 5p.", "The remaining notes are on the crystal's structure and ground state.", "Without a U, r²SCAN can turn an insulating oxide or halide with moments into a metal.", "r²SCAN can give a metal moments that are too large, or that the real one lacks, and can choose the wrong order."], "caution": "The crystal's structure or ground state is in some doubt; see the notes after the results.", "values": {"filled_shells": {"Ba 5p": {"electrons_per_atom": 5.9, "centre_eV": -11.32, "lower_mark_eV": -11.6, "upper_mark_eV": -9.9}, "Rh 4d": {"electrons_per_atom": 7.0, "centre_eV": -3.38, "lower_mark_eV": -5.9, "upper_mark_eV": -0.3}, "Zr 4d": {"electrons_per_atom": 2.0, "centre_eV": -3.94, "lower_mark_eV": -6.8, "upper_mark_eV": -1.7}, "O 2p": {"electrons_per_atom": 5.1, "centre_eV": -3.06, "lower_mark_eV": -5.4, "upper_mark_eV": -1.2}}, "states_at_the_fermi_level_per_eV_per_atom": 0.4, "mean_states_per_eV_per_atom_in_ranges_from_the_fermi_level": {"−1.5 to 0 eV": 0.43, "−0.3 to 0 eV": 0.43, "0 to 0.3 eV": 0.33, "0 to 1.5 eV": 0.067}, "shares_at_the_fermi_level_percent": {"Rh 4d": 53, "O 2p": 42, "Ba 5d": 3, "Zr 4d": 1, "the rest": 2}, "states_at_the_fermi_level_per_eV_per_atom_of_its_element": {"Ba 5d": 0.059, "Rh 4d": 2.12, "Zr 4d": 0.033, "O 2p": 0.28}}, "structure": {"cell": {"a": 8.185}, "sites": [["Ba", "8c", 0.25, 0.25, 0.25], ["Rh", "4a", 0, 0, 0], ["Zr", "4b", 0.5, 0.5, 0.5], ["O", "24e", 0.2452, 0, 0]], "relaxed_in": "r²SCAN", "starting_structure": "a calculated one from the Alexandria database"}, "ground_state": {"method": "r²SCAN", "program": "our DFT code", "energy_above_hull_meV_per_atom": 16, "magnetic_order": "ferromagnetic"}, "notes_on_the_results": {"notes": ["Within 1.5 eV of the Fermi level the density of states, per eV and atom and averaged over about 0.1 eV, is highest (0.63) at the lower end of that range. Within 1.5 eV of the Fermi level it is lowest (0.000) at +1.10 eV.", "The remaining notes are on the crystal's structure and ground state.", "The Rh ions lie on a symmetry axis and, by a rough count from the net moment, may have their d level partly filled. Uniform strains that split it led to no clearly lower state, but no run started from a Jahn–Teller distortion that alternates from ion to ion. So r²SCAN could have missed a gap that needs such a distortion, or an order of the orbitals or charges.", "The ground state leaves out spin–orbit coupling, which is strong on Rh, and can change or remove the moments, and with them the order and any gap."]}, "run_times": {"this_property": ["Our DFT code, r²SCAN single point with density of states, 2 runs (10 atoms, 8×8×8 k-mesh, 14×14×14 k-mesh for the density of states, spin-polarised): 16 to 19 s each on 16 vCPUs (AMD EPYC).", "Of these, the runs added for the analysis of the shells (methods run: r²SCAN) used 4.3 vCPU-minutes.", "Of these, the runs added for the analysis of the Fermi level (methods run: r²SCAN) used 5.1 vCPU-minutes.", "A calculation may also rest on runs that weren't added for it."]}}